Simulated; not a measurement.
{"formula": "Fe2HfAl", "space_group": "P4/mmm", "property": "relaxed structure and formation energy", "method": {"name": "r²SCAN", "program": "our DFT code", "known_error": "On magnetic metals in our tests, it missed measured formation enthalpies by 0.08 eV per atom and volumes by 2% on average. Its competing phases and elements may have used any of our builds. Put on one zero, their energies agreed within 0.13 meV per atom in nine of ten, but about one magnetic run in fifty ended in another state."}, "notes": ["A learned potential took the relaxation's first steps, and DFT finished it. No distortion of lower symmetry was looked for, except any that an order of spins or orbitals brings, so the crystal may be unstable against one.", "The values with spin–orbit coupling rest on a further run, with no atom moved and the spins started along c. All the others leave it out.", "The hull is built from a list of measured and predicted phases of these elements, in the same method. Most of those were relaxed by a learned potential and then loosely by DFT, which in a few left the potential's cell as it was.", "In our tests the cohesive energies of 22 transition metals missed by 0.4 eV per atom on average, and a compound carries its elements' errors in proportion.", "The states at the Fermi level are averaged over about 0.1 eV.", "The formation energy is relative to ferromagnetic bcc Fe, hcp Hf and fcc Al.", "r²SCAN puts the magnetic metals Cr, Fe and Co too low in energy beside many of their compounds, so one that has been made can seem unstable, most of all where that element is among its competing phases. In our tests, the formation energies of CoSb, Co₂P, Zr₂Co, HfCo₂, FeGe, FeSi and Cr₃Si lay about 0.1 to 0.2 eV per atom above measured ones, but those of Pt's alloys with Cr or Fe (CrPt₃, FePt, FePt₃ and Fe₃Pt) lay about as far below.", "r²SCAN can give a metal moments that are too large, or that the real one lacks, and can choose the wrong order."], "values": {"formation_energy_eV_per_atom": -0.175, "energy_above_hull_meV_per_atom": 152, "cohesive_energy_eV_per_atom": 5.0, "band_gap_eV": 0.0, "states_at_fermi_level_per_eV_per_atom": 0.76, "unenhanced_sommerfeld_coefficient_mJ_per_K2_per_mol_of_atoms": 1.79, "density_g_per_cm3": 9.18, "volume_Å3_per_atom": 14.35, "magnetic_order": "antiferromagnetic", "kind_of_order_is_decided_in_this_method": true, "net_moment_μB_per_formula_unit": 0.0, "formation_energy_with_spin_orbit_eV_per_atom": -0.181, "band_gap_with_spin_orbit_eV": 0.0, "states_at_fermi_level_with_spin_orbit_per_eV_per_atom": 0.75, "dimensions_of_bonding": 3, "is_polar": false, "nearest_neighbours_Å": {"Fe–Al": 2.65, "Fe–Hf": 2.65}, "neighbours": {"Fe": "4 Hf at 2.65 Å, 4 Al at 2.65 Å and 6 Fe (4 at 3.04 and 2 at 3.11 Å)", "Hf": "8 Fe at 2.65 Å, 4 Al at 3.04 Å and 2 Hf at 3.11 Å", "Al": "8 Fe at 2.65 Å, 4 Hf at 3.04 Å and 2 Al at 3.11 Å"}, "lowest_mixture_of_other_formulas": [{"formula": "Hf2Fe3Al", "space_group": "P6_3/mmc", "share_of_atoms": 0.692, "formation_energy_eV_per_atom": -0.335, "structure_is_by_analogy": true}, {"formula": "HfFe6Al6", "space_group": "Immm", "share_of_atoms": 0.25, "formation_energy_eV_per_atom": -0.33, "structure_is_from": "the Materials Project"}, {"formula": "Fe2Al", "space_group": "P-3m1", "share_of_atoms": 0.058, "formation_energy_eV_per_atom": -0.227, "structure_is_from": "Alexandria"}], "energy_above_that_mixture_meV_per_atom": 152}, "structure": {"cell": {"a": 4.297, "c": 3.109}, "sites": [["Fe", "2e", 0, 0.5, 0.5], ["Hf", "1a", 0, 0, 0], ["Al", "1c", 0.5, 0.5, 0]], "relaxed_in": "r²SCAN", "before_relaxation": {"source": "a calculated one from the Alexandria database", "space_group": "P4/mmm", "cell": {"a": 4.208, "c": 3.082}, "sites": [["Fe", "2e", 0, 0.5, 0.5], ["Hf", "1a", 0, 0, 0], ["Al", "1c", 0.5, 0.5, 0]]}}, "repeats": [{"of": "relaxation and ground state", "report": ["VASP relaxed Fe₂HfAl again in r²SCAN, from our DFT code's structure but with its own starting spins, with VASP's own PAW files and energies of the elements. Our DFT code's values are in brackets.", "It has space group P4/mmm, with a = 4.288 Å (4.297 Å), c = 3.110 Å (3.109 Å).", "Formation energy: −0.183 eV per atom (−0.175).", "Volume: 14.30 Å³ per atom (14.35).", "Gap: 0.00 eV (0.00).", "Net moment: 0.00 μB per formula unit (0.00).", "Largest site moment: 2.11 μB (2.12).", "Magnetism: antiferromagnetic, with no net moment. Spins are parallel out to 3.03 Å, and opposed in all of the Fe–Fe pairs at 3.11 Å and in none at 4.29 Å. The spins form alternating (001) layers, 3.1 Å apart. The moments within atomic spheres, whose radii are about 0.4 of each atom's shortest bond and so grow with it, are Fe ±2.11 μB.", "This is the lowest state found from 16 collinear starts. On the structure relaxed from parallel spins, rougher runs with fewer k-points give the states these energies in meV per Fe, by the share of Fe–Fe pairs that are opposed: this order (none at 3.04 Å, all at 3.13 Å and none at 4.30 Å), −106; all at 3.04 Å, none at 3.13 Å and none at 4.30 Å, −37; half at 3.04 Å, none at 3.13 Å and all at 4.30 Å, −23; half at 3.04 Å, none at 3.13 Å and half at 4.30 Å, −13.6; parallel, 0. With each relaxed and with the full k-points, this state lies 109 meV per Fe below parallel spins. The list leaves out further states, from +1.5 up."], "run_times": {"this_calculation": ["The learned potential PET-OMat, finite-difference Hessian to precondition DFT's relaxation, 5 runs: from 10 s to 15 s (both of those: 8 atoms) on 4 vCPUs (Intel Xeon), summing to 61 s."]}}], "notes_on_the_results": {"notes": ["Another structure of this formula, one from the Materials Project in space group Fm-3m, lies 3 meV per atom above the crystal, which counts as a tie, and has nearly the same volume."]}, "run_times": {"relaxation_and_ground_state": ["The learned potential PET-OMat, first guess at the structure, which DFT may not use (4 atoms): 6 s on 4 vCPUs (AMD EPYC).", "Our DFT code, r²SCAN single point, 8 runs (spin-polarised): from 17 s (4 atoms, 160 k-points) to 35 s (8 atoms, 384 k-points, light settings) on 4 vCPUs (Intel Xeon), summing to 3.7 min.", "Our DFT code, r²SCAN relaxation, 2 runs (4 atoms, spin-polarised, 5 steps): 20 s (648 k-points) and 25 s (686 k-points) on 4 vCPUs (Intel Xeon).", "Our DFT code, r²SCAN relaxation, 5 runs (spin-polarised): from 17 s (8 atoms, 7×7×7 k-mesh, 6 steps) to 37 s (4 atoms, 3,630 k-points, 6 steps) on 16 vCPUs (Intel Xeon), summing to 1.9 min.", "Our DFT code, r²SCAN single point, 22 runs: from 5 s (4 atoms, 784 k-points, light settings) to 56 s (8 atoms, 810 k-points, spin-polarised) on 4 vCPUs (Intel Xeon), summing to 9.2 min.", "Our DFT code, r²SCAN single point (16 atoms, 256 k-points, spin-polarised, light settings): 24 s on 16 vCPUs (Intel Xeon).", "Our DFT code, r²SCAN single point with band energies (8 atoms, 768 k-points, bands at 186 k-points, spin-polarised): 23 s on 16 vCPUs (Intel Xeon).", "Our DFT code, r²SCAN single point with density of states (8 atoms, 245 k-points, 1,960-point k-mesh for the density of states, spin-polarised): 11 s on 16 vCPUs (Intel Xeon).", "Our DFT code, r²SCAN+SOC single point with density of states (8 atoms, 245 k-points, 1,960-point k-mesh for the density of states): 25 s on 16 vCPUs (Intel Xeon).", "Together these used 1.8 vCPU-hours."]}}